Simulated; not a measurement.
{"property": "binding energies and charge levels of a defect pair", "host": "litharge-type SnO", "formula": "SnO", "space_group": "P4/nmm", "defect": "K on a site of Sn next to Na on a site of Sn", "symbol": "K_Sn–Na_Sn", "method": "The defects' values and the gaps are calculated by DFT, and not measured. The main ones are the hybrid HSE06's, with r²SCAN's beside them where those were obtained. The program is the DFT code, a plane-wave PAW code, at 420 eV, with one mean-value k-point in each supercell. In every functional the cell is held at r²SCAN's lattice, and the host's sites and the distances between them are r²SCAN's. At each charge r²SCAN relaxed many starts in the small cell (sites, bonds made or broken, spins and random moves), and the best of those in the main cell. HSE06 then relaxed the best few at the charges that might be stable, with further starts where a carrier might settle on one atom. Charged cells have Kumagai and Oba's correction (Phys. Rev. B 89, 195205), by our own code, with the static permittivity. Band edges are the perfect crystal's in the same functional, a hybrid's from a coarse mesh plus r²SCAN's change to a fine one, and they aren't shifted to the measured gap. As a check of the size, r²SCAN's lowest structures were relaxed again in the large cell. There is no spin–orbit coupling, dispersion term or vibrational energy. Each run's spin is collinear and fixed. Open shells with no net spin were tried only on dangling bonds in a covalent crystal, or where some moments had turned over by themselves. Holes on separate anions were mostly tried only with parallel spins, so their net spin is undecided.", "known_error": "Against 60 measured levels of pairs, most of them in Si and none a deep one in an oxide, this method's HSE06 missed by 0.09 eV on average and by at most 0.42, so close levels or spins may be in the wrong order, and 14 of the 60 came out metastable or at or beyond a band's edge. Against 18 measured binding energies HSE06 missed by 0.21 eV on average and by at most 0.74, nearly always binding too strongly. Other functionals' values weren't checked against measurements. Levels in wide-gap oxides and nitrides are probably less sure, since they move with the share of exact exchange. The large cell moved about 95% of r²SCAN's levels and bindings by 0.09 eV or less, though it tends to move a layered host's further. Searching 61 defects again, with three times the random moves, found a lower state in HSE06 for 5 of them, by 0.2 to 0.5 eV, and at 7 of 183 stable charges.", "definitions": "The two parts are nearest neighbours of their kinds of site, and an interstitial lies beside its partner or on an atom beside it. A binding energy is the separate parts' energy less the pair's, so it's positive where they attract. At a fixed charge the parts share it in the cheapest way that their counted states allow, which may leave a hole (h⁺) or an electron (e⁻) to the crystal. At a given Fermi level each has its own stable charge, and electrons come and go at that level. A neutral defect is the lowest of its neutral state and its charged ones with their carriers given to the crystal, at the band's edge or self-trapped. Each charge has the lowest sites, shape and spin that were found for it, so a level may join states on unlike sites. Levels are thermodynamic. Stable charges, structures and unlabelled values are HSE06's. A level at or just beyond an edge is of a localised state, and may lie inside the real gap, above all where HSE06's is too narrow. Another functional's values are for the same charges, from its own valence band, and may lie outside its own gap. They're left out where no such state was obtained in it, or its lowest isn't counted. A state isn't counted if a carrier has over 30% of its weight spread on the far half of the atoms, so shallow, hydrogen-like levels are missing, and such a donor or acceptor shows as charged across the gap. Nor is one in which the host breaks down at an extreme charge, by joining its anions with more holes than the parts bring or by further atoms leaving their sites, though most that have a milder charge's shape do count, as do most pairs with v_O at +2. Such states weren't searched in full. A state's energy is its cell's less the perfect cell's, with its electrons exchanged at the valence band's top and no reservoir for its atoms. Its nearest atoms are in Å from its middle. An atom's moment is the spin in its share of the cell, which can be a neighbour's dangling bond's. A small v is a vacancy.", "notes_with_values_in_HSE06_unless_they_name_another_method": [], "band_gap_eV": {"HSE06": 0.61, "r2SCAN": 0.37}, "binding_energies": {"at_fixed_charge": [{"reaction": "K_Sn(-1) + Na_Sn(-1) → K_Sn–Na_Sn(-2)", "binding_eV": {"HSE06": -0.16, "r2SCAN": -0.18, "r2SCAN_in_the_large_cell": -0.12}}], "by_fermi_level_in_HSE06": [{"fermi_level": "the valence band's top", "reaction": "K_Sn(-1) + Na_Sn(-1) → K_Sn–Na_Sn(-2)", "binding_eV": {"HSE06": -0.16}}, {"fermi_level": "mid-gap", "reaction": "K_Sn(-1) + Na_Sn(-1) → K_Sn–Na_Sn(-2)", "binding_eV": {"HSE06": -0.16}}, {"fermi_level": "the conduction band's bottom", "reaction": "K_Sn(-1) + Na_Sn(-1) → K_Sn–Na_Sn(-2)", "binding_eV": {"HSE06": -0.16}}], "between_neutral_defects_in_HSE06": {"binding_eV": {"HSE06": -0.16}, "with_their_carriers_in_the_crystal": ["K_Sn–Na_Sn(-2)", "K_Sn(-1)", "Na_Sn(-1)"]}, "further_apart_in_r2SCAN": {"charge": -2, "about": "Some pairings beyond nearest neighbours, on the nearest pair's kinds of site, each relaxed once at its spin, with no search. A negative energy means that it's bound more strongly.", "pairings": [{"sites_apart_Å": 4.94, "energy_above_the_nearest_pair_eV": {"r2SCAN": -0.03}}, {"sites_apart_Å": 4.94, "energy_above_the_nearest_pair_eV": {"r2SCAN": -0.01}}]}}, "stable_charges_in_HSE06": [-2], "charge_transition_levels": [], "parts_alone": {"K_Sn": {"stable_charges_in_HSE06": [-1], "charge_transition_levels": []}, "Na_Sn": {"stable_charges_in_HSE06": [-1], "charge_transition_levels": []}}, "states": [{"method": "HSE06", "charge": -2, "stable_for_fermi_levels_eV": [0.0, 0.61], "net_spin_μB": 0, "structure": "One Na lies on a 4-fold site of Sn, with 4 O at 2.27 to 2.32 Å. One K lies 0.31 Å from a 4-fold site of Sn, with 4 O at 2.61 to 2.63 Å. Those two atoms are 3.76 Å apart.", "energy_eV": {"HSE06": 9029.918}, "of_which_Kumagai_Oba_correction_eV": 0.666, "nearest_atoms": ["Na 0.99 1.00 -1.25", "K -0.99 -1.00 1.25", "O 0.95 2.98 -2.35", "O 3.01 0.94 -2.31", "O 0.94 -1.07 -2.29", "O -1.10 0.95 -2.27", "O -0.98 -3.05 2.86", "O -0.96 1.05 2.87", "O -3.08 -0.98 2.82", "O 1.11 -1.00 2.83"]}], "search": {"charges_tried": [-4, -3, -2, -1, 0], "r2SCAN_relaxations_in_the_small_cell": 249, "r2SCAN_relaxations_in_the_main_cell": 10, "HSE06_relaxations": 1}, "host_crystal": {"lattice": "relaxed in r²SCAN", "primitive_cell_Å": ["3.8076 0.0000 0.0000", "0.0000 3.8076 0.0000", "0.0000 0.0000 4.9395"], "atoms_Å": ["Sn 0.9519 0.9519 1.1471", "Sn 2.8557 2.8557 3.7924", "O 2.8557 0.9519 0.0000", "O 0.9519 2.8557 0.0000"], "static_permittivity_in_r2SCAN_xx_yy_zz": [20.8, 20.8, 11.6], "supercells": {"small": {"atoms": 72, "nearest_image_Å": 11.3}, "main": {"atoms": 120, "nearest_image_Å": 13, "matrix": [[-1, -2, 2], [2, 1, 2], [-2, 3, 0]], "k_point": [0.23, -0.23, -0.25]}, "large": {"atoms": 240, "nearest_image_Å": 17}}}, "run_times": ["search of many r²SCAN relaxations, four at a time, in the small cell, 7 runs (72 atoms): 737 to 1,583 s each on 16 vCPUs (AMD EPYC).", "r²SCAN relaxation, in the main cell, 13 runs: 53 to 235 s each on 8 vCPUs (AMD EPYC, Intel Xeon).", "HSE06 band edges, in the primitive cell (4 atoms): 7 s on 32 vCPUs (AMD EPYC).", "r²SCAN band edges, in the primitive cell, 2 runs (4 atoms): 6 to 8 s each on 32 vCPUs (AMD EPYC).", "HSE06 relaxation, in the main cell, 2 runs: 6 to 7 s each on one H100.", "r²SCAN relaxation, in the large cell, 2 runs: 5 to 6 s each on one H100."]}